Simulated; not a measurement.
{"material": "amorphous SiO₂/largely crystalline HfO₂ with an oxide layer of 50% Li and 50% Ta", "family": "dipole layers between amorphous silica and largely crystalline hafnia", "design": {"dopant": "Li", "codopant": "Ta", "share": 50}, "added_cations_1e14_per_cm2": {"Li": 3.63, "Ta": 3.63}, "method": "Learned potentials made this structure. NEP89 quenched the two films, and PET-MAD relaxed them, and then, with every mass set to 25 u, melted the middle of the stack at 5000 K, held it at 3200 K for 4.5 ps, cooled it to 1400 K in 9 ps and then to 100 K, and relaxed it. r²SCAN at 500 eV (PAW, Γ point, dipole correction) then relaxed it for up to 12 steps, towards 0.12 eV/Å. Atoms tagged 0 stayed where the potentials put them, and those tagged 2 moved as one body. The undoped stacks' and crystalline oxides' values were calculated beforehand in the DFT code, with the same PAW files. A threshold shift is the vacuum step of a blank, which is the same stack with a layer of HfO₂, less this stack's.", "check_against_measurements": "This method missed its check: for six elements, differences between mean shifts were 0.32 V off, where 0.25 was allowed and predicting no change gives 0.44. That supports a large change's direction, and not its size. The other quantities are unchecked. No measured shift was compared for Li.", "limits": "There is no silicon channel, gate metal or fixed charge, and the layer was put at the interface by hand. The potentials have no explicit long-range electrostatics. PET-MAD's energies favour large dipoles more than r²SCAN's do, so it probably exaggerates differences between layers. The slab's free faces can set its gap. The melt's height is fixed by an assumed volume for each oxide, which the added thickness mostly repeats.", "note": "This is one small glass. Its step scatters from glass to glass by 0.6 to 1.2 V, depending on the layer, so only the mean of many is a prediction. A state's shares are as the DFT code divides it among the atoms, and another division would give other shares.", "zero_of_the_shifts": "The blank only adds HfO₂ to HfO₂, which should shift nothing, yet its vacuum step lies 0.26 ± 0.05 V from that of the stack with no layer, for an unknown cause. So the zero of these shifts is unsure by about that much, and those from the blank were mostly more negative than the measured ones.", "threshold_shift_of_all_cells_V": {"mean": -0.584, "standard_error": 0.069, "cells": 128, "mean_from_the_stack_with_no_layer": -0.319}, "r2SCAN": {"vacuum_step_hafnia_less_silica_eV": 0.452, "slab_gap_eV": 3.808, "highest_filled_state_shares": {"O": 0.96, "Si": 0.0, "Hf": 0.04, "Ta": 0.0, "Li": 0.0}, "lowest_empty_state_shares": {"O": 0.34, "Si": 0.0, "Hf": 0.13, "Ta": 0.53, "Li": 0.0}, "threshold_shift_V": -2.348, "largest_force_left_eV_per_angstrom": 0.09, "dopants": {"Li": {"effective_coordination_number": 3.6, "oxygen_bond_angstrom": 2.055, "share_of_its_oxygens_on_Si": 0.38, "share_of_its_oxygens_on_Hf": 0.69}, "Ta": {"effective_coordination_number": 5.39, "oxygen_bond_angstrom": 1.952, "share_of_its_oxygens_on_Si": 0.12, "share_of_its_oxygens_on_Hf": 0.71}}, "Si_O_Si_bridges": 45, "oxygens_on_one_Si": 6, "O_O_bonds": 0}, "structure_from_the_learned_potentials": {"cell_angstrom": [10.5, 10.5, 29.0], "elements": "O O O O Si Si O Si Si Si Si O O Si O O O O Si O O O Si O O O Si Si O Si Si Si Si O O O O Si O O O Si O Si O O O O Si O O O O O O Si Si O Si O O O O O Si O O O O Si O O Hf O O O O O O O O O O O O O O Hf O Hf O Hf O O Hf O O O O O Hf Hf O Hf O O O O O Hf O Hf Hf Hf O Hf O Hf O Hf O O O O O O Hf Hf Hf O Hf O O O Hf Hf Hf O O O O Hf Hf O O O O O Ta Li O O Li Ta O O O Ta O Ta O Li Li O", "tags": "11100110101111110100100100100100010101110111101110000011010011101010010111211112112221122211221212112121222222211222121212121112221211212112111211111111111111111111", "positions_angstrom": [[10.46, 9.182, 9.87], [9.343, 5.718, 15.31], [4.465, 2.296, 14.594], [1.158, 9.436, 7.482], [10.282, 9.322, 8.288], [4.744, 2.986, 13.183], [6.148, 8.196, 11.792], [3.871, 9.848, 6.796], [9.7, 4.762, 14.072], [7.702, 5.45, 6.747], [3.936, 0.134, 9.682], [4.23, 9.89, 12.732], [0.794, 6.513, 10.673], [7.267, 7.045, 11.907], [6.785, 5.927, 10.826], [8.5, 4.352, 13.049], [6.388, 6.367, 6.548], [4.039, 2.005, 12.048], [8.786, 3.986, 9.14], [4.925, 8.612, 6.626], [10.309, 4.351, 9.602], [4.45, 1.598, 9.117], [5.206, 7.167, 7.309], [9.098, 10.196, 11.683], [5.641, 7.363, 8.874], [8.546, 9.056, 5.708], [3.252, 5.454, 12.046], [4.771, 2.083, 7.604], [7.656, 3.997, 6.013], [1.185, 5.042, 10.106], [1.164, 9.407, 5.87], [3.706, 4.853, 8.204], [9.131, 0.048, 6.111], [4.984, 4.768, 9.247], [3.899, 6.18, 7.268], [8.041, 3.429, 10.524], [9.299, 10.493, 7.74], [7.837, 3.21, 12.16], [6.697, 0.081, 12.688], [2.145, 4.458, 11.311], [9.624, 7.906, 7.827], [9.785, 8.819, 11.288], [4.168, 6.322, 11.006], [8.279, 0.296, 12.935], [5.298, 10.132, 10.394], [0.422, 7.996, 5.462], [2.747, 0.257, 10.778], [6.213, 3.13, 12.398], [5.428, 6.174, 10.002], [3.931, 3.467, 7.372], [6.352, 2.299, 7.472], [4.395, 0.877, 6.561], [0.125, 0.099, 5.404], [2.744, 9.601, 5.611], [8.845, 10.03, 14.238], [3.196, 0.601, 12.336], [9.46, 7.758, 6.192], [0.419, 8.375, 12.399], [7.792, 2.586, 6.818], [8.871, 6.288, 5.972], [5.549, 4.597, 15.336], [8.51, 1.876, 12.77], [8.69, 7.612, 11.384], [8.246, 1.367, 5.829], [5.609, 9.68, 11.931], [8.867, 2.793, 8.03], [2.091, 9.186, 15.401], [2.251, 5.004, 8.903], [7.91, 5.144, 8.353], [0.9, 6.813, 12.296], [3.472, 9.816, 8.384], [7.1, 6.459, 13.381], [2.952, 0.735, 15.592], [2.191, 0.709, 13.551], [1.511, 9.705, 23.593], [8.189, 8.26, 17.873], [5.048, 6.853, 16.717], [9.389, 10.305, 17.242], [8.371, 6.367, 19.734], [6.754, 6.207, 23.596], [0.491, 2.038, 18.635], [2.936, 6.211, 19.976], [1.826, 7.954, 21.776], [9.569, 9.71, 23.543], [9.565, 6.214, 23.55], [8.362, 2.716, 19.905], [2.954, 2.713, 19.91], [5.606, 0.957, 23.164], [4.356, 4.464, 21.583], [8.198, 6.21, 22.074], [8.4, 9.751, 20.014], [3.904, 7.917, 19.428], [4.356, 0.957, 21.578], [7.081, 4.459, 21.78], [8.691, 4.138, 18.465], [7.08, 0.958, 21.78], [3.088, 9.714, 20.002], [4.312, 6.217, 23.541], [7.512, 5.256, 17.404], [3.144, 4.561, 17.796], [5.61, 4.458, 23.168], [1.994, 0.914, 19.43], [7.08, 7.959, 21.782], [6.71, 6.914, 18.036], [1.829, 0.957, 21.776], [9.608, 0.958, 21.59], [9.568, 2.708, 23.545], [6.754, 9.709, 23.596], [1.826, 4.461, 21.77], [2.944, 9.706, 22.06], [4.313, 9.71, 23.533], [9.054, 0.969, 19.017], [0.3, 6.316, 16.533], [0.363, 0.956, 23.171], [9.607, 4.461, 21.591], [5.605, 7.958, 23.168], [0.315, 7.564, 18.148], [0.364, 4.457, 23.171], [5.394, 6.348, 19.424], [0.361, 7.956, 23.174], [2.822, 8.101, 17.717], [1.51, 6.203, 23.594], [0.04, 4.632, 17.707], [1.51, 2.71, 23.587], [6.989, 10.382, 16.024], [0.746, 0.692, 15.801], [0.867, 9.474, 17.218], [2.946, 6.208, 22.062], [8.196, 9.709, 22.072], [4.313, 2.709, 23.532], [4.245, 4.588, 19.444], [6.754, 2.708, 23.592], [5.485, 8.876, 18.452], [2.426, 0.258, 17.619], [8.198, 2.708, 22.07], [9.436, 8.094, 19.506], [2.945, 2.71, 22.058], [5.484, 3.619, 18.282], [8.899, 2.525, 17.32], [9.608, 7.955, 21.59], [10.19, 8.263, 15.81], [0.324, 2.524, 16.442], [4.349, 3.464, 16.616], [4.355, 7.957, 21.58], [0.391, 10.014, 19.252], [2.426, 6.637, 12.771], [2.061, 6.474, 15.696], [4.115, 4.486, 12.99], [5.732, 10.48, 17.363], [0.671, 9.91, 14.176], [6.892, 0.794, 18.589], [4.588, 1.45, 17.01], [5.232, 2.742, 10.547], [3.416, 7.862, 15.895], [0.075, 5.714, 13.081], [7.246, 7.628, 15.741], [10.444, 3.49, 14.73], [5.98, 6.362, 14.959], [2.383, 2.652, 16.214], [8.462, 9.117, 15.995], [4.496, 7.227, 14.299], [5.902, 1.093, 20.219], [1.538, 3.916, 18.838], [4.415, 9.632, 15.96]]}, "structure_after_r2SCAN": {"cell_angstrom": [10.5, 10.5, 29.0], "elements": "O O O O Si Si O Si Si Si Si O O Si O O O O Si O O O Si O O O Si Si O Si Si Si Si O O O O Si O O O Si O Si O O O O Si O O O O O O Si Si O Si O O O O O Si O O O O Si O O Hf O O O O O O O O O O O O O O Hf O Hf O Hf O O Hf O O O O O Hf Hf O Hf O O O O O Hf O Hf Hf Hf O Hf O Hf O Hf O O O O O O Hf Hf Hf O Hf O O O Hf Hf Hf O O O O Hf Hf O O O O O Ta Li O O Li Ta O O O Ta O Ta O Li Li O", "tags": "11100110101111110100100100100100010101110111101110000011010011101010010111211112112221122211221212112121222222211222121212121112221211212112111211111111111111111111", "positions_angstrom": [[10.384, 9.254, 9.863], [9.423, 6.33, 15.116], [4.437, 2.605, 14.522], [1.158, 9.436, 7.482], [10.282, 9.322, 8.288], [4.704, 3.259, 13.106], [5.958, 8.345, 11.977], [3.871, 9.848, 6.796], [9.635, 5.21, 13.984], [7.702, 5.45, 6.747], [3.899, 0.162, 9.688], [4.208, 10.249, 12.784], [0.853, 6.688, 10.521], [7.139, 7.26, 12.066], [6.694, 6.106, 10.977], [8.387, 4.698, 13.04], [6.388, 6.367, 6.548], [4.027, 2.29, 11.934], [8.786, 3.986, 9.14], [4.925, 8.612, 6.626], [10.297, 4.417, 9.598], [4.45, 1.598, 9.117], [5.206, 7.167, 7.309], [9.13, 10.497, 11.604], [5.641, 7.363, 8.874], [8.546, 9.056, 5.708], [3.182, 5.654, 12.024], [4.771, 2.083, 7.604], [7.656, 3.997, 6.013], [1.166, 5.151, 10.086], [1.164, 9.407, 5.87], [3.706, 4.853, 8.204], [9.131, 0.048, 6.111], [4.979, 4.802, 9.282], [3.899, 6.18, 7.268], [7.985, 3.591, 10.507], [9.299, 10.493, 7.74], [7.784, 3.526, 12.154], [6.722, 0.306, 12.564], [2.077, 4.621, 11.343], [9.624, 7.906, 7.827], [9.679, 9.038, 11.296], [4.058, 6.464, 10.909], [8.283, 0.632, 12.824], [5.235, 10.142, 10.409], [0.422, 7.996, 5.462], [2.717, 0.417, 10.764], [6.171, 3.4, 12.354], [5.394, 6.237, 10.04], [3.931, 3.467, 7.372], [6.352, 2.299, 7.472], [4.395, 0.877, 6.561], [0.125, 0.099, 5.404], [2.744, 9.601, 5.611], [8.906, 10.541, 14.166], [3.165, 0.913, 12.288], [9.46, 7.758, 6.192], [0.37, 8.571, 12.312], [7.792, 2.586, 6.818], [8.871, 6.288, 5.972], [5.388, 5.151, 15.442], [8.498, 2.205, 12.698], [8.511, 7.915, 11.47], [8.246, 1.367, 5.829], [5.552, 9.872, 11.988], [8.867, 2.793, 8.03], [2.132, 9.827, 15.396], [2.251, 5.004, 8.903], [7.91, 5.144, 8.353], [0.887, 7.043, 12.144], [3.472, 9.816, 8.384], [7.052, 6.747, 13.569], [2.958, 1.358, 15.535], [2.151, 1.161, 13.463], [1.434, 10.594, 23.573], [8.177, 9.078, 17.825], [5.058, 7.612, 16.862], [9.431, 11.115, 17.234], [8.189, 7.307, 19.712], [6.676, 7.095, 23.575], [0.399, 2.805, 18.54], [2.841, 7.084, 19.95], [1.748, 8.843, 21.756], [9.492, 10.598, 23.523], [9.488, 7.103, 23.53], [8.3, 3.596, 19.784], [2.84, 3.557, 19.889], [5.529, 1.846, 23.144], [4.279, 5.353, 21.563], [8.121, 7.099, 22.053], [8.348, 10.596, 19.982], [3.85, 8.767, 19.443], [4.278, 1.846, 21.558], [7.004, 5.348, 21.76], [8.406, 4.837, 18.177], [7.003, 1.847, 21.759], [3.05, 10.584, 19.973], [4.234, 7.106, 23.521], [7.311, 6.228, 17.123], [3.011, 5.299, 17.802], [5.533, 5.347, 23.147], [1.923, 1.728, 19.402], [7.003, 8.848, 21.762], [6.686, 7.773, 18.258], [1.752, 1.846, 21.756], [9.531, 1.847, 21.569], [9.49, 3.597, 23.524], [6.677, 10.598, 23.575], [1.749, 5.35, 21.75], [2.866, 10.595, 22.039], [4.236, 10.598, 23.512], [8.97, 1.774, 18.971], [0.205, 7.049, 16.494], [0.286, 1.845, 23.15], [9.53, 5.35, 21.57], [5.528, 8.847, 23.148], [0.272, 8.307, 18.146], [0.287, 5.346, 23.151], [5.303, 7.155, 19.528], [0.284, 8.844, 23.154], [2.797, 8.9, 17.73], [1.433, 7.092, 23.574], [-0.229, 5.466, 17.728], [1.433, 3.599, 23.567], [7.029, 11.203, 15.994], [0.755, 1.282, 15.67], [0.896, 10.155, 17.225], [2.869, 7.097, 22.042], [8.119, 10.597, 22.052], [4.236, 3.598, 23.512], [4.107, 5.434, 19.451], [6.677, 3.597, 23.571], [5.51, 9.649, 18.49], [2.348, 1.05, 17.588], [8.121, 3.597, 22.05], [9.43, 8.969, 19.49], [2.868, 3.599, 22.037], [5.415, 4.434, 18.348], [8.771, 3.25, 17.152], [9.531, 8.844, 21.569], [10.188, 8.979, 15.821], [0.285, 3.032, 16.375], [4.211, 4.141, 16.708], [4.278, 8.846, 21.56], [0.375, 10.763, 19.269], [2.38, 6.867, 12.727], [2.021, 7.174, 15.787], [4.088, 4.757, 12.976], [5.742, 11.224, 17.321], [0.656, 10.499, 14.204], [6.849, 1.606, 18.558], [4.548, 2.158, 17.075], [5.229, 2.893, 10.492], [3.439, 8.505, 15.921], [-0.01, 5.928, 12.814], [7.251, 8.477, 15.561], [10.338, 3.955, 14.685], [6.062, 6.89, 15.255], [2.323, 3.317, 16.127], [8.444, 9.862, 15.982], [4.568, 7.736, 14.475], [5.836, 2.086, 20.146], [1.301, 4.745, 18.825], [4.433, 10.324, 15.989]]}, "run_times": ["melt and quench of 2 cells with the learned potential PET-MAD, 64 runs (164 atoms): 1,994 to 6,087 s each on 4 vCPUs (AMD EPYC, Intel Xeon).", "r²SCAN relaxation, 128 runs (164 atoms): 133 to 857 s each on 16 vCPUs (AMD EPYC, Intel Xeon).", "HSE06 single point, 4 runs (164 atoms): 592 to 781 s each on 16 vCPUs (AMD EPYC, Intel Xeon)."]}